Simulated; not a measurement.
{"formula": "HfTi4In3", "space_group": "P4/mmm", "property": "relaxed structure and formation energy", "method": {"name": "r²SCAN", "program": "dft", "known_error": "On alloys and other crystals with few anions or none in our tests, it missed measured formation enthalpies by 0.05 eV per atom and volumes by 1.5% on average. Its competing phases and elements may have used any of our builds. Put on one zero, their energies agreed within 0.13 meV per atom in nine of ten, but about one magnetic run in fifty ended in another state."}, "notes": ["A learned potential took the relaxation's first steps, and DFT finished it. No distortion of lower symmetry was looked for, except any that an order of spins or orbitals brings, so the crystal may be unstable against one.", "The values with spin–orbit coupling rest on a further run, with no atom moved and the spins started along c. All the others leave it out.", "The hull is built from a list of measured and predicted phases of these elements, in the same method. Most of those were relaxed by a learned potential and then loosely by DFT, which in a few left the potential's cell as it was.", "In our tests the cohesive energies of 22 transition metals missed by 0.4 eV per atom on average, and a compound carries its elements' errors in proportion.", "The states at the Fermi level are averaged over about 0.1 eV.", "A label such as In1 counts that element's sites, in the structure's order.", "The formation energy is relative to hcp Hf, ω-Ti (lower in r²SCAN than its usual form) and tetragonal In.", "Our list of phases has no other structure of this formula, so none was compared.", "r²SCAN can give a metal moments that are too large, or that the real one lacks, and can choose the wrong order."], "structure": {"cell": {"a": 4.205, "c": 8.778}, "sites": [["Hf", "1a", 0, 0, 0], ["Ti", "4i", 0, 0.5, 0.2493], ["In", "1b", 0, 0, 0.5], ["In", "1c", 0.5, 0.5, 0], ["In", "1d", 0.5, 0.5, 0.5]], "relaxed_in": "r²SCAN", "before_relaxation": {"source": "a calculated one from the Alexandria database", "space_group": "P4/mmm", "cell": {"a": 4.214, "c": 8.716}, "sites": [["Hf", "1a", 0, 0, 0], ["Ti", "4i", 0, 0.5, 0.2477], ["In", "1b", 0, 0, 0.5], ["In", "1c", 0.5, 0.5, 0], ["In", "1d", 0.5, 0.5, 0.5]]}}, "values": {"formation_energy_eV_per_atom": -0.21, "energy_above_hull_meV_per_atom": 25, "cohesive_energy_eV_per_atom": 4.25, "band_gap_eV": 0.0, "states_at_fermi_level_per_eV_per_atom": 0.64, "unenhanced_sommerfeld_coefficient_mJ_per_K2_per_mol_of_atoms": 1.51, "density_g_per_cm3": 7.64, "volume_Å3_per_atom": 19.4, "magnetic_order": "antiferromagnetic", "kind_of_order_is_decided_in_this_method": true, "net_moment_μB_per_formula_unit": 0.0, "formation_energy_with_spin_orbit_eV_per_atom": -0.215, "band_gap_with_spin_orbit_eV": 0.0, "states_at_fermi_level_with_spin_orbit_per_eV_per_atom": 0.63, "dimensions_of_bonding": 3, "is_polar": false, "nearest_neighbours_Å": {"Hf–In": 2.97, "In–In": 2.97, "Ti–Ti": 2.97}, "neighbours": {"Hf": "4 In at 2.97 Å and 8 Ti at 3.03 Å [cuboctahedron]", "Ti": "4 Ti at 2.97 Å, 2 Hf at 3.03 Å and 6 In (2 at 3.03 and 4 at 3.04 Å) [cuboctahedron]", "In1": "4 In at 2.97 Å and 8 Ti at 3.04 Å [cuboctahedron]", "In2": "4 Hf at 2.97 Å and 8 Ti at 3.03 Å [cuboctahedron]", "In3": "4 In at 2.97 Å and 8 Ti at 3.04 Å [cuboctahedron]"}, "lowest_mixture_of_other_formulas": [{"formula": "Ti2In", "space_group": "I4/mmm", "share_of_atoms": 0.6, "formation_energy_eV_per_atom": -0.227, "structure_is_from": "OQMD"}, {"formula": "Hf5In3", "space_group": "P4/mmm", "share_of_atoms": 0.2, "formation_energy_eV_per_atom": -0.231, "structure_is_from": "Alexandria"}, {"formula": "TiIn", "space_group": "P4/mmm", "share_of_atoms": 0.2, "formation_energy_eV_per_atom": -0.263, "structure_is_from": "the Materials Project"}], "energy_above_that_mixture_meV_per_atom": 25}, "run_times": {"relaxation_and_ground_state": ["The learned potential PET-MAD, first guess at the structure, which DFT may not use (8 atoms): 10 s on 4 vCPUs (AMD EPYC).", "r²SCAN single point, 16 runs (8 atoms): from 10 s (294 k-points, light settings) to 60 s (576 k-points, spin-polarised) on 4 vCPUs (AMD EPYC), summing to 7.9 min.", "r²SCAN single point, 11 runs (16 atoms, spin-polarised): from 9 s (196 k-points, light settings) to 49 s (288 k-points) on 16 vCPUs (AMD EPYC), summing to 3.5 min.", "r²SCAN relaxation, 6 runs (spin-polarised): from 15 s (8 atoms, 294 k-points, 5 steps) to 49 s (16 atoms, 288 k-points, 4 steps) on 16 vCPUs (AMD EPYC), summing to 2.5 min.", "r²SCAN single point with band energies (16 atoms, 288 k-points, bands at 147 k-points, spin-polarised): 59 s on 16 vCPUs (AMD EPYC).", "r²SCAN single point with density of states (16 atoms, 64 k-points, 512-point k-mesh for the density of states, spin-polarised): 30 s on 16 vCPUs (AMD EPYC).", "r²SCAN+SOC single point with density of states (16 atoms, 64 k-points, 512-point k-mesh for the density of states): 1.7 min on 16 vCPUs (AMD EPYC).", "Together these used 3.0 vCPU-hours."]}}